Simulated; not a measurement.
{"formula": "Ca3Co4Ge4", "space_group": "I-43m", "property": "Bader charges", "method": {"name": "r²SCAN, with Bader's analysis of the density", "program": "our DFT code", "known_error": "In our tests on over 100 crystals, our DFT code's and VASP's mean charges of an element differed by 0.01 e in the median, and by about 0.3 e at most, in perchlorates, where our DFT code's match a calculation with all the electrons."}, "notes": ["A Bader charge is not an oxidation state: in a salt it's usually smaller, and in an alloy it also counts how the atoms share the space.", "Our own script averages the atoms' charges, and gives any maximum of the density on a bond between two like atoms of a non-metal or metalloid to those atoms.", "Electrons between the atoms, as in an electride, count as an atom's unless the density has a maximum there.", "The remaining notes are on the crystal's structure and ground state.", "r²SCAN puts the magnetic metals Cr, Fe and Co too low in energy beside many of their compounds, so one that has been made can seem unstable, most of all where that element is among its competing phases.", "r²SCAN can give a metal moments that are too large, or that the real one lacks, and can choose the wrong order."], "values": {"mean_charges_e": {"Ca": 1.36, "Co": -0.32, "Ge": -0.7}, "mean_basin_volumes_Å3": {"Ca": 13.7, "Co": 14.7, "Ge": 23.1}}, "structure": {"cell": {"a": 7.273}, "sites": [["Ca", "6b", 0, 0.5, 0.5], ["Co", "8c", 0.1288, 0.1288, 0.1288], ["Ge", "8c", 0.3105, 0.3105, 0.3105]], "relaxed_in": "r²SCAN", "starting_structure": "a calculated one, made by putting other elements into a structure from the Materials Project or the Crystallography Open Database and relaxing it with the learned potential PET-OMat"}, "ground_state": {"method": "r²SCAN", "program": "our DFT code", "energy_above_hull_meV_per_atom": 19, "magnetic_order": "antiferromagnetic"}, "run_times": {"this_property": ["Our DFT code, r²SCAN single point with Bader charges (22 atoms, 256 k-points, spin-polarised): 63 s on 16 vCPUs (AMD EPYC)."]}}